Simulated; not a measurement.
{"material": "amorphous Si₅₆B₂₅Ge₁₀Li₉ oxide", "nominal_atomic_percent": {"B": 9.12, "Ge": 3.65, "Li": 3.28, "O": 63.5, "Si": 20.44}, "how_its_cells_were_made": "The learned potential PET-MAD-S 1.6 cooled 6 melts of about 100 atoms (starting temperature 4100 to 4500 K) at 110 to 120 K/ps, with its pressure corrected to DFT's, to 45% of their starting temperature, and then to 300 K in a few ps. VASP, in r²SCAN+rVV10 without spin, then relaxed each glass's atoms and volume at 0 K. Springs kept the hot anions from pairing. So fast a quench leaves more disorder than a real glass has, and the composition may really crystallise or unmix.", "cells": 6, "density": {"method": "The volume that VASP's r²SCAN+rVV10 gave after the learned potential's quench.", "known_error": "It was 4% from the measured density (root mean square) in 45 oxide glasses and dense films.", "g_per_cm3": 2.35}, "thermal_conductivity": {"method": "Calculated by the harmonic theory of Allen and Feldman, in r²SCAN+rVV10 without spin, by our plane-wave PAW DFT code. That relaxed each cell's atoms again at its volume, to 0.003 eV/Å, and found its force constants by perturbation theory, at 500 eV and Γ. They were interpolated to 4×4×4 wavevectors, with the long-ranged forces of the Born charges. A mode's diffusivity sums its couplings to the others by the heat flux, and we gave that sum's delta function a Gaussian's standard deviation of 1.5 to 1.6 meV, which is four spacings of the lower half of the modes. The modes have Bose–Einstein statistics, and the structure is frozen at every temperature. Anharmonicity, the long free paths of sound waves, any electrons' heat and a film's interfaces are left out.", "known_error": "It usually reads low, and it failed its check on films. For about 55 bulk oxide glasses at room temperature, it gave a median 0.8 of the measured value, and 0.65 to 1.1 for eight in ten. About a quarter of those were measured as diffusivities, which we multiplied by our own heat capacities. For 19 oxide and nitride films the median was 0.8 too, but that range was 0.5 to 1.6, and it predicted the changes between one laboratory's films no better than assuming none. In–Zn and In–Ga–Zn oxides read 0.45 to 0.75, and no oxide of Hf or Zr could be checked. Other temperatures are nearly unchecked, and the cold values can be much lower still, as Si₃N₄'s was at 100 K.", "numerical_tests": "In tests on three to fourteen oxide cells each, other k-points, a higher cutoff or HSE06 moved the value at 300 K by under 2%. Twice the atoms moved Al₂O₃'s by 2%, and SiO₂'s by −1 ± 8%. VASP's force constants, with our own sum, agreed within 3% in two cells.", "cautions": ["Some of these results are doubtful; see the notes after them."], "at_300_k_w_per_m_k": 0.762, "its_standard_error_over_the_cells": 0.03, "by_cell_at_300_k_w_per_m_k": {"1": 0.855, "2": 0.688, "3": 0.776, "4": 0.786, "5": 0.66, "6": 0.809}, "thermal_diffusivity_at_300_k_mm2_per_s": 0.439, "by_temperature_w_per_m_k": {"100 K": 0.409, "150 K": 0.548, "200 K": 0.642, "250 K": 0.71, "300 K": 0.762, "400 K": 0.835, "500 K": 0.883, "600 K": 0.915}, "notes_on_the_results": {"cautions": ["In cells 4 and 6, some interpolated modes away from Γ are imaginary, and are left out."]}}, "minimum_thermal_conductivity": {"method": "Cahill and Pohl's formula, for comparison, with the speeds of sound from Voigt's averages of VASP's r²SCAN+rVV10 elastic constants. For those a learned potential proposed how the ions follow a strain.", "known_error": "For about 75 oxides and nitrides, the value at 300 K was a median 1.0 times the measured one, and 0.7 to 1.6 for eight in ten. Such cells' Young's moduli average about a fifth under the measured ones, so the speeds are probably a tenth low.", "longitudinal_and_transverse_speeds_km_per_s": [4.98, 2.96], "at_300_k_w_per_m_k": 0.94, "at_high_temperature_w_per_m_k": 1.0}, "thermodynamics": {"method": "Our harmonic sums over the same r²SCAN+rVV10 modes of our DFT code, at constant volume.", "known_error": "They weren't checked against measurements. They leave out anharmonicity, expansion, the glass transition and the configurational entropy.", "heat_capacity_j_per_g_k": {"100 K": 0.274, "150 K": 0.42, "200 K": 0.544, "250 K": 0.65, "300 K": 0.739, "400 K": 0.878, "500 K": 0.974, "600 K": 1.04}, "vibrational_entropy_at_300_k_j_per_k_and_mole_of_atoms": 14.5, "zero_point_energy_mev_per_atom": 106.0}, "vibrations": {"method": "Our sums over the same harmonic r²SCAN+rVV10 modes and Allen–Feldman diffusivities of our DFT code, with the cells pooled. A participation ratio is 1 where all atoms share a mode's energy equally.", "known_error": "They weren't checked against measurements. In four cells of various glasses, VASP's wavenumbers agreed within about 5 cm⁻¹ (root mean square). So small a cell describes the lowest band poorly, and overstates a localised mode's participation ratio.", "columns": ["per cent of the modes", "their mean diffusivity in mm²/s", "per cent of the conductivity at 300 K", "their mean participation ratio at Γ", "per cent of the infrared intensity at Γ, by the Born charges of every cell"], "by_wavenumber_per_cm": {"0 to 100": [7.0, 0.835, 22.5, 0.44, 0.1], "100 to 200": [11.5, 0.655, 28.0, 0.44, 0.5], "200 to 300": [11.8, 0.484, 19.8, 0.42, 1.6], "300 to 400": [11.6, 0.361, 12.9, 0.42, 3.5], "400 to 500": [9.9, 0.253, 6.8, 0.39, 6.6], "500 to 600": [6.4, 0.206, 3.0, 0.31, 3.3], "600 to 700": [7.3, 0.185, 2.4, 0.24, 3.8], "700 to 800": [6.3, 0.206, 1.9, 0.25, 4.2], "800 to 900": [4.7, 0.112, 0.6, 0.17, 4.3], "900 to 1000": [4.9, 0.093, 0.4, 0.14, 12.7], "1000 to 1100": [6.5, 0.181, 0.7, 0.16, 25.3], "1100 to 1200": [5.8, 0.218, 0.6, 0.18, 11.6], "1200 to 1300": [1.7, 0.153, 0.1, 0.08, 5.2], "1300 to 1400": [2.6, 0.218, 0.1, 0.07, 10.8], "1400 to 1500": [1.9, 0.187, 0.1, 0.07, 5.9], "1500 to 1600": [0.2, 0.023, 0.0, 0.02, 0.4]}}, "dielectric_response": {"method": "Perturbation theory in r²SCAN+rVV10 by our DFT code, on a shifted 2×2×2 mesh, with the ions' part from the harmonic modes at Γ. One soft mode can dominate that part in a cell, so these are medians over every cell.", "known_error": "These weren't themselves checked against measurements. In 356 oxide cells both constants were a median 2% above those of a method in VASP, whose static constant erred by about 25% against measured oxides. That one was 1.6 to 1.8 times too high for five of nine films with much La or Zr, and only 0.4 to 0.6 of the four highest measured constants, those of Nb₂O₅, SrTa₂O₆, LaLuO₃ and a bismuth borate.", "electronic_dielectric_constant": 2.24, "static_dielectric_constant": 4.19, "mean_born_charges_e": {"B": 2.21, "Ge": 3.21, "Li": 1.05, "O": -1.6, "Si": 3.22}}, "run_times": ["r²SCAN+rVV10 relaxation, perturbation theory with a field and Allen–Feldman sums in our DFT code, 6 runs (99 to 103 atoms): 368 to 420 s each on 16 vCPUs (AMD EPYC)."]}